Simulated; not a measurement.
{"step": "H2* → 2 H*", "covered_by": "H*, 14 in the cell, or 13.8 a nm²", "face": "Ru(0001)", "about": "Part of a network of reactions for the thermal atomic layer deposition of Ru on itself. The slab was cut from the crystal at rev-vdW-DF2's lattice (a = 2.711, c = 4.276 Å), and is 6.4 Å thick, with its lowest 50% of atoms held. In rev-vdW-DF2's tests of this slab with Cl, CO and an adatom, a finer k-mesh than the energies' moved an energy of adsorption by up to 0.01 eV (0.5%), a wider cell (where the site was the same) by 0.01 eV (0.6%), and more held layers by 0.07 eV (3.3%), where the percentages are of those energies' mean size.", "method": "Plane-wave PAW DFT in our DFT code. rev-vdW-DF2 made the structures and vibrations, from starts that learned potentials proposed, and r²SCAN+rVV10, optB88-vdW and RPBE are single points on those structures. optB88-vdW is close kin to rev-vdW-DF2, so their agreement shows little. RPBE has no dispersion, so it binds large fragments too weakly, to the slab and to each other. A star marks what is adsorbed. Energies are electronic, with no zero-point energy unless they say so. PET-MAD ran with D3 dispersion. The slab is Ru64, with its lowest 32 atoms held, in a cell of 1.02 nm² by 22.5 Å, with a dipole correction. Its k-mesh is 2×2 shifted for structures and 3×3 shifted for energies, which are extrapolated from a Gaussian smearing of 0.2 eV. Each energy had a search for lower electronic states. rev-vdW-DF2's also tested for a magnet, and the other methods have spin only where it found one. In a bond or a structure the slab's atoms are marked (s) and the layer's (l), and z is from the slab's highest atom under the layer alone. Atoms count as bonded within 1.22 times the sum of their covalent radii plus 0.1 Å, and hollows of different stacking aren't told apart. Wavenumbers are with the slab held still, so by the reduced mass the stretch of a bond to one of its atoms is too low, by up to about half where that atom is much the lighter. The layer is held still too, so the stretch of a heavy atom's bond to one of its light atoms can be several times too low. The layer's copies are spectators, and whatever the equation names is added to them. Every structure has that same count, which stay whole on the slab but are arranged anew, and its energy is taken against the layer alone, as its own search arranged it, which needn't be the lowest way. What is added can squeeze the spectators into the rest of a small cell, which can cost more than on a wide face at this coverage. Only a metal atom that is added, bare or in a complex, may bond to spectators, and not if one of its ligands is their like. Any other bond to one counts as another species, and so as another step. Whether such a layer would form, or last at a process's temperature, isn't tested here. Each reactant and product is at its lowest found, in a cell of its own with the whole layer. But H2* was sought by landing the free molecule, so a lower form may lie behind a barrier. A path may pass through such a form, and the values still count from the given one.", "the_layer_alone_in_rev-vdW-DF2": {"copies_by_their_bonds": {"H to 3 Ru": 14}}, "search": "The learned potential PET-MAD began 18 scans and 40 guesses with the bonds half made, tried tops in 64 further arrangements of the spectators, and refined the lowest. DFT tried 1 of its lowest paths, and a lower one may exist. Moves between sites, of the spectators too, are taken to be faster than the step.", "known_errors": ["Against 15 barriers of small molecules on Ru, Rh, Ir and NiAl, derived from measurements (three are those of functionals that match molecular beams, one of them RPBE), the mean absolute error was 0.41 eV (46% of the mean size) in rev-vdW-DF2, 0.50 (55%) in r²SCAN+rVV10, 0.35 (39%) in optB88-vdW and 0.16 (18%) in RPBE. On average rev-vdW-DF2 put the 7 from the gas 0.56 eV (77%) too low, the 5 splittings on the surface 0.29 eV (31%) too low and the 3 recombinations 0.28 eV (22%) too high. In rev-vdW-DF2, 29 differences between them of over 0.2 eV (0.87 on average) were 58% off, and 86% had the right sign. So rev-vdW-DF2 missed our pass mark (0.2 eV and 25%, with differences under 50% off and 85% right in sign). RPBE met it. Trends between faces are barely tested. No measured case had a halogen, a precursor or a large ligand, or was on Mo or a silicide.", "That check is of clean faces. Among spectators only two values were checked, water's binding among O on Ru and CO's barrier to burning among O on Rh (with 0.44 of a layer, against the measured 0.5), and the mean absolute error was 0.18 eV (20% of the mean size) in rev-vdW-DF2, 0.33 (37%) in r²SCAN+rVV10, 0.18 (21%) in optB88-vdW and 0.27 (30%) in RPBE. These are too few for a pass.", "A lower arrangement may exist. A fragment that is no step's reactant has seldom had such a start.", "Of 161 random states and tops on covered faces, a search twice as long from another seed found one lower by over 0.1 eV for 29 (18%), by 1.12 eV at most, and only a higher one for 25. It found one for 1 of the 2 that had none.", "In 14 random cases with no spin in the narrower cells, VASP's r²SCAN+rVV10 gave the saddles' heights over their two ends within 0.008 eV of this program's on average (1.0% of their mean size), and 0.04 eV at worst."], "outcome": "The top is a saddle that was converged on DFT's forces, with a negative curvature along its mode. DFT relaxations from its two sides gave the structures before and after it. Those could stop at 0.05 eV/Å, so either may be a shelf and no true minimum.", "top_above_the_reactants_eV": {"covered": {"rev-vdW-DF2": 0.01, "r²SCAN+rVV10": 0.0, "optB88-vdW": 0.02, "RPBE": 0.01, "range": "0.02 eV, of values near zero (0.02 eV without RPBE)"}, "clean": {"rev-vdW-DF2": 0.04, "r²SCAN+rVV10": 0.02, "optB88-vdW": 0.05, "RPBE": 0.04}}, "top_above_the_free_molecule_eV": {"covered": {"rev-vdW-DF2": -0.23, "r²SCAN+rVV10": -0.39, "optB88-vdW": -0.12, "RPBE": 0.04, "range": "0.43 eV, 221% of their mean size (0.27 eV without RPBE)", "signs": "differ, but only by RPBE's"}, "clean": {"rev-vdW-DF2": -0.49, "r²SCAN+rVV10": -0.67, "optB88-vdW": -0.39, "RPBE": -0.25}}, "top_above_the_products_eV": {"covered": {"rev-vdW-DF2": 0.78, "r²SCAN+rVV10": 0.8, "optB88-vdW": 0.76, "RPBE": 0.74, "range": "0.06 eV, 8% of their mean size (0.04 eV without RPBE)"}, "clean": {"rev-vdW-DF2": 0.75, "r²SCAN+rVV10": 0.79, "optB88-vdW": 0.72, "RPBE": 0.7}}, "reaction_energy_eV": {"covered": {"rev-vdW-DF2": -0.77, "r²SCAN+rVV10": -0.8, "optB88-vdW": -0.74, "RPBE": -0.73, "range": "0.07 eV, 9% of their mean size (0.06 eV without RPBE)", "signs": "agree"}, "clean": {"rev-vdW-DF2": -0.71, "r²SCAN+rVV10": -0.77, "optB88-vdW": -0.67, "RPBE": -0.66}}, "rise_of_the_top_from_the_clean_face_eV": {"rev-vdW-DF2": 0.26, "r²SCAN+rVV10": 0.28, "optB88-vdW": 0.27, "RPBE": 0.29, "range": "0.03 eV, 11% of their mean size (0.02 eV without RPBE)", "signs": "agree"}, "entrance": "PET-MAD pressed the molecule through the layer onto the slab and lifted it off in several ways, and DFT relaxed only the highest point of the lowest one or two, with the height of its centre held and springs that keep its bonds from stretching far, which can raise it. A point whose layer then moved by over 0.8 Å is passed over, so the easiest way in may be lower. It lay 2.5 Å from the slab, and at 0.04 eV against the free molecule in rev-vdW-DF2. So no clear barrier over the gas was seen, but the potential may hide one further in.", "rates": {"about": "By transition-state theory, at kT/h over the highest in free energy of the top and the two sides, with no tunnelling, diffusion or count of equivalent paths. Where two fragments meet, a constant is per site, and is to be multiplied by both coverages. The adsorbate's atoms vibrate harmonically on a rigid slab, with imaginary modes and those under 50 cm⁻¹ raised to that, which understates the entropy of what is loosely bound. They leave out the layer's own vibrations and the entropy of its arrangements.", "°C": [200, 300, 400], "forward": "In every method its free energy only falls, so it's at the theory's ceiling of kT/h, about 1e13 per s.", "backward": {"rev-vdW-DF2_zero_point_change_to_the_top_eV": -0.06, "rev-vdW-DF2_prefactor_over_the_top_at_300_°C_per_s": "7.9e+13", "log10_rate_constant_per_s": {"rev-vdW-DF2": [5.3, 6.9, 8.1], "r²SCAN+rVV10": [5.0, 6.6, 7.8], "optB88-vdW": [5.6, 7.2, 8.3], "RPBE": [5.8, 7.3, 8.4], "range": [0.8, 0.7, 0.6], "range_without_RPBE": [0.6, 0.6, 0.5]}}, "from_the_gas": {"about": "Of an ideal gas that is trapped at every collision, and then either leaves or takes this step, on 15 sites a nm². It assumes a free way to where the path begins, which may be a ready hole in the layer, so the real chance may be orders of magnitude lower.", "collisions_per_site_and_s_at_10_Pa": [57000.0, 52000.0, 48000.0], "log10_chance_per_collision_if_the_way_in_is_free": {"rev-vdW-DF2": [-0.1, -0.2, -0.2], "r²SCAN+rVV10": [0.0, 0.0, 0.0], "optB88-vdW": [-0.6, -0.6, -0.7], "RPBE": [-2.3, -2.1, -1.9], "range": [2.3, 2.1, 1.9], "range_without_RPBE": [0.6, 0.6, 0.7]}}}, "in_rev-vdW-DF2": {"apart": {"H2*": "H to 1 Ru (×2)", "H*": "H to 3 Ru"}, "along_the_path": {"before": {"eV_against_the_top_on_the_structures_mesh": -0.01, "parting_H1–H2_Å": 0.95, "bonded": "H to 1 Ru (×2)"}, "top": {"eV_against_the_top_on_the_structures_mesh": 0.0, "parting_H1–H2_Å": 1.08, "bonded": "H to 1 Ru (×2)"}, "after": {"eV_against_the_top_on_the_structures_mesh": -0.76, "parting_H1–H2_Å": 2.71, "bonded": "H to 3 Ru (×2)"}}, "at_the_top": {"bonds_to_the_slab_Å": {"H1–Ru(s)": [1.67], "H2–Ru(s)": [1.68]}, "bader_charge_e": -0.08, "bader_charges_e": {"H1": -0.04, "H2": -0.04}, "work_function_eV": {"the_layer_alone": 5.24, "with_it": 5.08}, "wavenumbers_cm-1": "555i 80 409 481 1838 1864", "to_the_nearest_spectators_Å": ["H1–H(l) 2.18", "H2–H(l) 2.71", "H2–H(l) 3.00"], "structure_Å": "H1 0.00 0.00 1.61; H2 -1.07 -0.05 1.55; Ru(s) -0.47 0.44 0.06; H(l) -0.47 2.04 0.99; H(l) -0.47 -2.64 1.03; H(l) -3.16 2.05 1.04"}}, "doubts": ["Some of these results are doubtful; see the notes after them."], "notes_on_the_results": {"doubts": ["On PET-MAD 9 of 40 starts of H2* on the clean face broke up, so it may split as it lands. Its state is only the lowest that stayed whole."]}, "run_times": ["a search for a fragment's layers with the learned potential PET-MAD (88 atoms): 776 s on 16 vCPUs (AMD EPYC).", "anneals by molecular dynamics, and relaxations with a learned potential, and not DFT (78 atoms): 102 s on one shared H100.", "relaxations with a learned potential, and not DFT (78 atoms): 1 s on one shared H100.", "rev-vdW-DF2 relaxation of a slab in our DFT code, 4 runs (78 atoms): 25 to 70 s each on 16 vCPUs (AMD EPYC).", "rev-vdW-DF2 single point on a slab in our DFT code, with a search for lower electronic states, 3 runs (78 to 80 atoms): 15 to 186 s each on 16 vCPUs (AMD EPYC).", "a search for a fragment's poses with the learned potential PET-MAD (66 atoms): 158 s on 16 vCPUs (AMD EPYC).", "a search for a step's saddles with the learned potential PET-MAD, 2 runs (66 to 80 atoms): 365 to 542 s each on 16 vCPUs (AMD EPYC).", "a search for a fragment's poses among spectators with the learned potential PET-MAD (80 atoms): 199 s on 16 vCPUs (AMD EPYC).", "rev-vdW-DF2 search for a saddle and its ends in our DFT code, with the learned potential PET-MAD choosing the steps (80 atoms): 269 s on 16 vCPUs (AMD EPYC).", "r²SCAN+rVV10 single point on a slab in our DFT code, with a search for lower electronic states, 2 runs (78 to 80 atoms): 92 to 95 s each on 16 vCPUs (AMD EPYC).", "optB88-vdW single point on a slab in our DFT code, with a search for lower electronic states, 2 runs (78 to 80 atoms): 28 to 31 s each on 16 vCPUs (AMD EPYC).", "RPBE single point on a slab in our DFT code, with a search for lower electronic states, 2 runs (78 to 80 atoms): 25 s each on 16 vCPUs (AMD EPYC).", "rev-vdW-DF2 force constants of an adsorbate by finite differences in our DFT code (80 atoms): 115 s on 16 vCPUs (AMD EPYC)."]}